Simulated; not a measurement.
{"formula": "Pd3AuO6", "space_group": "Cmmm", "property": "relaxed structure and formation energy", "method": {"name": "r²SCAN", "program": "dft", "known_error": "On oxides and halides in our tests, it missed measured formation enthalpies by 0.07 eV per atom and volumes by 1% on average. Its competing phases and elements may have used one too. Put on one zero, their energies agreed within 0.13 meV per atom in nine of ten, but about one magnetic run in fifty ended in another state."}, "notes": ["A learned potential took the relaxation's first steps, and DFT finished it. No distortion of lower symmetry was looked for, except any that an order of spins or orbitals brings, so the crystal may be unstable against one.", "The values with spin–orbit coupling rest on a further run, with no atom moved. All the others leave it out.", "The hull is built from a list of measured and predicted phases of these elements, in the same method. Most of those were relaxed by a learned potential and then loosely by DFT, which in a few left the potential's cell as it was.", "In our tests the cohesive energies of 22 transition metals missed by 0.4 eV per atom on average, and a compound carries its elements' errors in proportion.", "The states at the Fermi level are averaged over about 0.1 eV.", "A label such as Pd1 counts that element's sites, in the structure's order.", "The formation energy is relative to fcc Pd (ferromagnetic in r²SCAN, unlike the real metal; the moments lower that metal by about 10 meV per Pd atom), fcc Au and O₂ molecules.", "Our list of phases has no other structure of this formula, so none was compared."], "values": {"formation_energy_eV_per_atom": -0.399, "energy_above_hull_meV_per_atom": 38, "cohesive_energy_eV_per_atom": 3.68, "band_gap_eV": 0.0, "states_at_fermi_level_per_eV_per_atom": 0.23, "unenhanced_sommerfeld_coefficient_mJ_per_K2_per_mol_of_atoms": 0.55, "density_g_per_cm3": 8.72, "volume_Å3_per_atom": 11.66, "magnetic_order": "none", "formation_energy_with_spin_orbit_eV_per_atom": -0.406, "band_gap_with_spin_orbit_eV": 0.0, "states_at_fermi_level_with_spin_orbit_per_eV_per_atom": 0.26, "dimensions_of_bonding": 3, "is_polar": false, "nearest_neighbours_Å": {"Pd–O": 1.96, "Au–O": 2.15}, "neighbours": {"Pd1": "4 O at 1.96 Å [PdO₄ square, angles 85 to 95°]", "Pd2": "6 O (4 at 2.01 and 2 at 2.13 Å) [PdO₆ octahedron, angles 79 to 101°]", "Au": "8 O (4 at 2.15 and 4 at 2.62 Å) [AuO₄ square]", "O1": "2 Pd at 2.13 Å and 2 Au at 2.15 Å", "O2": "3 Pd (1 at 1.96 and 2 at 2.01 Å) and 1 Au at 2.62 Å"}, "shortest_distances_of_other_pairs_Å": {"Pd–Pd": 3.1, "Au–Au": 3.1, "Pd–Au": 3.5}, "lowest_mixture_of_other_formulas": [{"formula": "Pd2AuO4", "space_group": "I4_1/a", "share_of_atoms": 0.7, "formation_energy_eV_per_atom": -0.432, "structure_is_by_analogy": true}, {"formula": "PdO2", "space_group": "Pnnm", "share_of_atoms": 0.3, "formation_energy_eV_per_atom": -0.449, "structure_is_by_analogy": true}], "energy_above_that_mixture_meV_per_atom": 38}, "structure": {"cell": {"a": 7.428, "b": 10.125, "c": 3.101}, "sites": [["Pd", "2a", 0, 0, 0], ["Pd", "4f", 0.25, 0.25, 0.5], ["Au", "2b", 0.5, 0, 0], ["O", "4j", 0, 0.3524, 0.5], ["O", "8p", 0.1956, 0.1306, 0]], "relaxed_in": "r²SCAN", "before_relaxation": {"source": "a calculated one from the Open Quantum Materials Database", "space_group": "Cmmm", "cell": {"a": 7.356, "b": 10.217, "c": 3.141}, "sites": [["Pd", "2a", 0, 0, 0], ["Pd", "4f", 0.25, 0.25, 0.5], ["Au", "2b", 0.5, 0, 0], ["O", "4j", 0, 0.351, 0.5], ["O", "8p", 0.2, 0.1293, 0]]}}, "notes_on_the_results": {"notes": ["Through its 4 O, Pd1 shares edges with 2 Au, and corners with 8 Pd (Pd–O–Pd 124°). Through its 6 O, Pd2 shares edges with 2 Pd and 4 Au, and corners with 6 Pd (Pd–O–Pd 122 to 124°). Through its 8 O, Au shares edges with 10 Pd and 2 Au.", "The relaxed crystal is itself among the listed phases, one from OQMD.", "No lower state came from starting with parallel or opposed spins. The first, coarse run had moments, which died in the relaxation."]}, "run_times": {"relaxation_and_ground_state": ["The learned potential PET-MAD, first guess at the structure, which DFT may not use (10 atoms): 12 s on 4 vCPUs (AMD EPYC).", "r²SCAN single point, 11 runs (10 atoms): from 9 s (256 k-points, light settings) to 29 s (784 k-points) on 4 vCPUs (AMD EPYC), summing to 2.8 min.", "r²SCAN single point, 7 runs (spin-polarised, light settings): from 10 s to 25 s (both of those: 20 atoms, 128 k-points) on 16 vCPUs, summing to 1.8 min.", "r²SCAN relaxation, 2 runs (10 atoms, 300 k-points, spin-polarised, 6 steps): 16 to 17 s each on 16 vCPUs (AMD EPYC).", "r²SCAN single point with band energies (10 atoms, 384 k-points, bands at 322 k-points): 11 s on 16 vCPUs (AMD EPYC).", "r²SCAN single point with density of states (10 atoms, 150 k-points, 1,200-point k-mesh for the density of states): 9 s on 16 vCPUs (AMD EPYC).", "r²SCAN+SOC single point with density of states (10 atoms, 150 k-points, 1,200-point k-mesh for the density of states): 20 s on 16 vCPUs (AMD EPYC).", "Together these used 60 vCPU-minutes."]}}